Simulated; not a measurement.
{"formula": "PbBi3O7", "space_group": "C222_1", "property": "Bader charges", "method": {"name": "r²SCAN, with Bader's analysis of the density", "program": "our DFT code", "known_error": "In our tests on over 100 crystals, our DFT code's and VASP's mean charges of an element differed by 0.01 e in the median, and by about 0.3 e at most, in perchlorates, where our DFT code's match a calculation with all the electrons."}, "notes": ["Sites are numbered by element in the order of the structure's list, and are given only where an element's atoms differ by 0.05 e or more.", "A Bader charge is not an oxidation state: in a salt it's usually smaller, and in an alloy it also counts how the atoms share the space.", "Our own script averages the atoms' charges, and gives any maximum of the density on a bond between two like atoms of a non-metal or metalloid to those atoms.", "The values leave out spin–orbit coupling.", "The remaining notes are on the crystal's structure and ground state.", "r²SCAN can choose the wrong magnetic order, or give one to a crystal that really has none."], "caution": "The crystal's structure or ground state is in some doubt; see the notes after the results.", "values": {"mean_charges_e": {"Pb": 2.16, "Bi": 2.04, "O": -1.18}, "charges_of_unlike_sites_e": {"Bi1": 1.96, "Bi2": 2.08}, "mean_basin_volumes_Å3": {"Pb": 14.1, "Bi": 17.8, "O": 14.4}}, "structure": {"cell": {"a": 7.89, "b": 10.925, "c": 7.809}, "sites": [["Pb", "4a", 0.0063, 0, 0], ["Bi", "4a", 0.5421, 0, 0], ["Bi", "8c", 0.2337, 0.2389, 0.2361], ["O", "4b", 0, 0.0834, 0.25], ["O", "4b", 0, 0.352, 0.25], ["O", "4b", 0, 0.6362, 0.25], ["O", "8c", 0.1883, 0.1411, 0.9556], ["O", "8c", 0.2197, 0.1153, 0.5467]], "relaxed_in": "r²SCAN", "starting_structure": "a calculated one from the Alexandria database"}, "ground_state": {"method": "r²SCAN", "program": "our DFT code", "energy_above_hull_meV_per_atom": 61, "magnetic_order": "antiferromagnetic"}, "notes_on_the_results": {"notes": ["The remaining notes are on the crystal's structure and ground state.", "The ground state's band edges weren't searched for again with spin–orbit coupling, so its gap with that may be too wide.", "In r²SCAN, a gap as narrow as this crystal's is often half the real one, or less.", "By the formula's charges, its Bi has a partly filled s shell, so in the real crystal those ions may split into two valences, and have no moments. In our tests the lowest forms of BaBiO₃, SrBiO₃ and BiO₂ had two Bi sites and no moments."]}, "run_times": {"this_property": ["Our DFT code, r²SCAN single point with Bader charges (44 atoms, 64 k-points, spin-polarised): 95 s on 16 vCPUs (Intel Xeon)."]}}